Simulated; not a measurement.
{"title": "Diffusion of Cd through CoSi₂, by Si vacancies", "series": ["Cd in silicides, on a non-metal's site", "Guests in CoSi₂, on the Si site"], "method": "Plane-wave PAW DFT in our DFT code, in a neutral periodic cell of the ideal crystal, of fixed size, at 0 K, with no zero-point energy or spin–orbit coupling. The learned potential PET-OMat-S 1.0 proposed starting structures, and gives none of the values. r²SCAN relaxed them with quicker settings: a 2×2×2 k-mesh, a smearing of 0.2 eV, coarser grids, larger cores for a host's late metals, and plane waves that fade out around 390 eV. r²SCAN's energies are single points at those structures, on a 5×5×5 mesh (interpolated from a coarser one) with that cutoff at 510 eV and a search for lower electronic and magnetic states, and are extrapolated from a smearing of 0.1 eV to none. PBEsol, RPBE and optB86b-vdW gave single points on the coarse mesh, with spin only where r²SCAN has moments and with those structures stretched to each one's own lattice, and take r²SCAN's correction for the mesh.", "search": "The potential found 28 forms and tried 128 paths between them. r²SCAN then made 19 relaxations, screened the saddles that could matter by single points, and made 14 climbing-image elastic bands, from bent starts. No saddle's vibrations were calculated. The search allows one vacancy, within 4.8 Å of the guest, and at most one host atom on a wrong site, so it leaves out clusters of vacancies. This is diffusion through the perfect lattice, while in a real film grain boundaries are often much faster.", "definitions": "The migration barrier is the highest saddle of the lowest path found on which the guest can travel without end, over the defect's lowest form. The pair has to travel as a whole, so the vacancy must also get round the guest, or leave it and come back. A binding energy is positive where the two attract. The activation energies are the highest saddle over the lone guest on its site, with and without the cost of making the vacancy, and hold at low temperature while few guests are paired. But where a vacancy costs less than the binding energy, most guests on these sites are paired in equilibrium, so the one with equilibrium vacancies counts from the pair, and equals the migration barrier. Clusters aren't allowed for. A guest that prefers another sort of site has to pay that difference too. A removed host atom goes to a reservoir at either of two limits. Each is where the host meets that pure element (hexagonal close-packed Co; diamond-cubic Si) or, if that comes first, where the other element's vacancies cost nothing. Each method has its own limits, which are named as in r²SCAN. These are outer bounds, which ignore antisites, the host's other compounds and any that the guest would form. A relaxation volume is by how much the defect would swell a free crystal, and directions are on the conventional cell's three axes.", "known_errors": "Against measurements, the main method's activation energies with equilibrium vacancies, taken at a pure element's chemical potential or midway between the two and not at these records' narrower limits, were 51% off on average (2.25 eV, and at worst 101% too high, for Mo in MoSi₂) for 10 cases in TiC, ZrC, NbC, NiAl, MoSi₂, TiSi₂, CoSi₂ and TiN, and 9 were too high. That misses our mark for the values. The other functionals erred alike. The cell's size and the search's limits explain a part. The rest, which wasn't tested, is probably that real samples are off stoichiometry, and diffuse by clusters of defects or along boundaries. So diffusion in a real film may be many decades faster. The barrier wasn't checked apart from the other terms. In tests, a final mesh 1.6 times as dense moved 9 barriers by 0.01 eV on average (0.4% of their size, and 0.03 eV at most), and 21 vacancies' formation energies by 0.03 eV on average (1.4% of their size, and 0.13 eV at most). Cells of twice the size moved 14 barriers by 0.09 eV on average (3.0% of their size, and 0.39 eV at most), and 12 vacancies' formation energies by 0.07 eV on average (2.3% of their size, and 0.29 eV at most). VASP in our DFT code's place moved 7 barriers by 0.01 eV on average (0.3% of their size, and 0.02 eV at most), and 4 vacancies' formation energies by 0.01 eV on average (0.3% of their size, and 0.02 eV at most). The search can miss a lower path or form. Of 53 routes that a test searched again, twice as hard and with other potentials, 4 ended with a saddle or a resting form over 0.1 eV lower, and 2 with one that much higher, by up to 23% of the barrier. Binding energies are less sure in proportion. The denser mesh moved 7 of them by 0.03 eV on average (9% of their size, and 0.06 eV at most), and the larger cells moved 10 by 0.04 eV (10%, and 0.14 eV at most).", "doubts": ["Some of these results are doubtful; see the notes after them."], "host": {"name": "CoSi₂", "structure": "fluorite", "space_group": "Fm-3m (225)", "r²SCAN lattice constants, Å": [5.316, 5.316, 5.316], "r²SCAN bulk modulus, GPa": 197, "supercell": "192 sites, at least 15.04 Å from their images", "formation energy, eV per atom": {"r²SCAN": -0.41, "PBEsol": -0.58, "RPBE": -0.41, "optB86b-vdW": -0.45}, "r²SCAN mean Bader charges, e": {"Co": -1.16, "Si": 0.58}, "r²SCAN chemical potentials, in eV from the pure elements'": {"Co-rich": {"Co": 0.0, "Si": -0.62}, "Si-rich": {"Co": -1.23, "Si": 0.0}}}, "values": {"migration barrier, eV": {"r²SCAN": 1.85, "PBEsol": 1.62, "RPBE": 1.65, "optB86b-vdW": 1.54}, "vacancy's formation energy, eV": {"against pure Si": {"r²SCAN": 2.34, "PBEsol": 2.58, "RPBE": 2.0, "optB86b-vdW": 2.21}, "Co-rich": {"r²SCAN": 1.73, "PBEsol": 1.71, "RPBE": 1.38, "optB86b-vdW": 1.54}, "Si-rich": {"r²SCAN": 2.34, "PBEsol": 2.58, "RPBE": 2.0, "optB86b-vdW": 2.21}}, "activation energy with equilibrium vacancies, eV": {"Co-rich": {"r²SCAN": 2.58, "PBEsol": 2.35, "RPBE": 2.15, "optB86b-vdW": 2.29}, "Si-rich": {"r²SCAN": 3.2, "PBEsol": 3.22, "RPBE": 2.77, "optB86b-vdW": 2.96}}, "binding energy of the lowest pair, eV": {"r²SCAN": 1.0, "PBEsol": 0.98, "RPBE": 0.88, "optB86b-vdW": 0.79}, "activation energy at a fixed concentration of vacancies, eV": {"r²SCAN": 0.86, "PBEsol": 0.64, "RPBE": 0.77, "optB86b-vdW": 0.75}, "the path's highest hop that moves the guest": {"in which": "an atom of Si moves 2.88 Å", "its top over the lowest pair, eV": {"r²SCAN": 1.85, "PBEsol": 1.61, "RPBE": 1.65, "optB86b-vdW": 1.54}}, "directions": "That barrier is for travel in all three dimensions.", "agreement": "r²SCAN, PBEsol, RPBE and optB86b-vdW put the migration barrier from 1.54 to 1.85 eV, a spread of 17% of r²SCAN's value."}, "rates": {"about": "Each is log₁₀ of a rate in s⁻¹, as ν exp(−E/kT) with that functional's energy. ν is 6.2 THz, the frequency in a sine-shaped well of the limiting hop's r²SCAN height, length and mass. That leaves out the entropy and the number of equivalent hops, which can add two or more decades, and an error of 0.1 eV is 0.75 decades at 400 °C.", "one pair's passages over the highest saddle": {"100 °C": {"r²SCAN": -12.3, "PBEsol": -9.1, "RPBE": -9.5, "optB86b-vdW": -8.0}, "400 °C": {"r²SCAN": -1.1, "PBEsol": 0.6, "RPBE": 0.4, "optB86b-vdW": 1.3}, "800 °C": {"r²SCAN": 4.1, "PBEsol": 5.2, "RPBE": 5.0, "optB86b-vdW": 5.6}}}, "the lowest form, in r²SCAN": {"form": "The guest lies off the sites, 1.31 Å from the nearest. Empty or shared sites: Si (1.3 Å from the guest), Co (1.3 Å from the guest), Si (1.6 Å from the guest). An atom of Co (3.0 Å from the guest) lies off the sites, 2.3 Å from an atom of Si.", "guest's nearest atoms' distances, Å": {"Co": [2.51, 2.98, 2.98, 3.05, 3.24, 3.25], "Si": [2.7, 2.7, 2.82, 2.83]}, "guest's Bader charge, e": 0.36, "guest's Bader volume, Å³": 17.8, "guest's moment, μB": 0.0, "relaxation volume, Å³": -1.7, "atoms around the guest (x y z from it, Å)": "Co 0.19 1.77 -1.77; Si -1.22 -2.37 -0.43; Si -1.22 0.43 2.38; Si 1.47 -2.36 -0.48; Si 1.47 0.49 2.36; Co -2.36 1.62 0.81; Co -2.36 -0.81 -1.62; Co 2.72 -0.97 0.97; Co 2.68 -0.84 -1.62; Co 2.69 1.63 0.85; Si -1.14 0.42 -3.11; Si -1.14 3.12 -0.42; Si -1.20 -2.27 2.27; Si 1.46 0.41 -3.13; Si 1.46 3.13 -0.41"}, "the highest saddle, in r²SCAN": {"on a hop in which": "an atom of Si moves 2.88 Å", "guest's nearest atoms' distances, Å": {"Co": [2.44, 2.52, 2.53], "Si": [2.44, 2.59, 2.62, 2.76, 2.79, 2.93]}, "guest's Bader charge, e": 0.14, "guest's Bader volume, Å³": 16.2, "guest's moment, μB": 0.0, "relaxation volume, Å³": 3.4, "atoms around the guest (x y z from it, Å)": "Co -1.19 -1.55 -1.46; Si 0.31 0.92 2.24; Co 1.52 -1.38 1.46; Co 1.65 1.26 -1.46; Si -2.58 -0.23 -0.17; Si 0.33 2.60 -0.11; Si 0.24 -0.14 -2.74; Si 0.21 -2.79 -0.02; Si 2.93 -0.12 -0.02; Si -2.44 2.48 -0.07"}, "path": {"about": "Energies here are r²SCAN's with the quicker settings, over form A, which is the lowest with the final ones. These hops can be repeated without end, and each round advances the guest by 1.88 Å along [1 1 0] on average.", "forms": {"A": {"energy, eV": 0.0, "form": "The guest lies off the sites, 1.31 Å from the nearest. Empty or shared sites: Si (1.3 Å from the guest), Co (1.3 Å from the guest), Si (1.6 Å from the guest). An atom of Co (3.0 Å from the guest) lies off the sites, 2.3 Å from an atom of Si."}, "B": {"energy, eV": 0.12, "form": "The guest lies off the sites, 1.32 Å from the nearest. Empty or shared sites: Si (1.3 Å from the guest), Si (1.3 Å from the guest), Co (1.9 Å from the guest), Co (1.9 Å from the guest). An atom of Co (3.2 Å from the guest) lies off the sites, 2.31 Å from an atom of Si. An atom of Co (3.2 Å from the guest) lies off the sites, 2.31 Å from an atom of Si."}, "C": {"energy, eV": 0.61, "form": "The guest is on a site of Si, 0.48 Å from its centre. Empty or shared sites: Co (1.8 Å from the guest), Si (3.4 Å from the guest). An atom of Co (4.0 Å from the guest) lies off the sites, 2.32 Å from an atom of Si."}, "D": {"energy, eV": 0.67, "form": "The guest is on a site of Si, 0.44 Å from its centre. Empty or shared sites: Co (1.9 Å from the guest), Si (4.2 Å from the guest). An atom of Co (4.0 Å from the guest) lies off the sites, 2.34 Å from an atom of Si."}, "E": {"energy, eV": 0.66, "form": "The guest is on a site of Si, 0.37 Å from its centre. Empty or shared sites: Co (1.9 Å from the guest), Si (4.2 Å from the guest). An atom of Co (2.8 Å from the guest) lies off the sites, 2.24 Å from an atom of Si."}}, "hops": [{"from": "A", "to": "B", "in which": "an atom of Co moves 2.64 Å", "top, eV": 1.23}, {"from": "B", "to": "A", "in which": "an atom of Co moves 2.64 Å", "top, eV": 1.23}, {"from": "A", "to": "C", "in which": "an atom of Si moves 2.88 Å", "top, eV": 1.86}, {"from": "C", "to": "D", "in which": "an atom of Si moves 2.64 Å", "top, eV": 1.16}, {"from": "D", "to": "E", "in which": "an atom of Co moves 2.26 Å", "top, eV": 1.72}, {"from": "E", "to": "D", "in which": "an atom of Co moves 2.26 Å", "top, eV": 1.72}, {"from": "D", "to": "C", "in which": "an atom of Si moves 2.64 Å", "top, eV": 1.16}, {"from": "C", "to": "A", "in which": "an atom of Si moves 2.88 Å", "top, eV": 1.86}]}, "notes_on_the_results": {"doubts": ["The final run for another saddle fell 0.02 eV into another electronic or magnetic state, and the atoms weren't relaxed again.", "The host's atoms are arranged otherwise in the lowest pair than round the lone vacancy. The other methods take r²SCAN's choice for each, which may itself make their binding energies differ."]}, "run_times": ["r²SCAN relaxation of the perfect supercell, in our DFT code (192 atoms): 121 s on 16 vCPUs (AMD EPYC).", "r²SCAN single points at the full cutoff, on the fine mesh with a search for lower electronic states, and on the coarse mesh, in our DFT code, 2 runs (191 to 192 atoms): 898 to 1,051 s each on 32 vCPUs (AMD EPYC).", "single points in PBEsol, RPBE, optB86b-vdW, in our DFT code, 2 runs (191 to 192 atoms): 211 to 218 s each on 8 vCPUs (AMD EPYC).", "relaxations of a reference crystal or molecule in each functional, in our DFT code, 8 runs (2 to 8 atoms): 6 to 29 s each on 8 vCPUs (AMD EPYC).", "a search for forms and paths with the learned potential PET-OMat-S 1.0, which only proposes structures (191 atoms): 2,210 s on 8 vCPUs (AMD EPYC).", "a stretch of the search for the lowest path, which is many r²SCAN relaxations and elastic bands, in our DFT code (191 atoms): 489 s on one H100.", "r²SCAN single points at the full cutoff, on the fine mesh with a search for lower electronic states, and on the coarse mesh, in our DFT code, 5 runs (191 to 192 atoms): 63 to 103 s each on one H100.", "single points in PBEsol, RPBE, optB86b-vdW, in our DFT code, 2 runs (191 to 192 atoms): 18 to 69 s each on one H100.", "a search for single sites' forms with the learned potential PET-OMat-S 1.0, which only proposes structures, 2 runs (191 to 192 atoms): 101 to 312 s each on 4 vCPUs (AMD EPYC).", "r²SCAN relaxations of one site, in our DFT code, 2 runs (191 to 192 atoms): 146 to 213 s each on 8 vCPUs (AMD EPYC, AMD EPYC 9755)."]}